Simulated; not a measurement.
{"formula": "AgCu2IrCl8", "space_group": "P-1", "property": "electric field gradients and quadrupole couplings", "method": {"name": "r²SCAN+U (U = 3 eV on Cu)", "program": "dft", "known_error": "These runs use the DFT code's usual PAW data, as the ground state did."}, "notes": ["The gradients are for atoms at rest. Vzz is the tensor's principal value of largest size. A coupling is the size of eQVzz/h, for the isotope's tabulated quadrupole moment Q (Stone, IAEA, INDC(NDS)-0833, 2021). A site's number counts its element's sites in the structure's order.", "Spin–orbit coupling is left out, which can move the gradients at and beside Ir. In our tests it moved some heavy elements' by next to nothing, and Bi's in Bi₂Se₃ by over half.", "The gradients are those of the magnetic state, whose order, uneven filling of the orbitals or slight distortion can give a site a gradient or an asymmetry that the structure's symmetry forbids. Where it makes a site's atoms differ, the largest is given. An NQR line leaves out the hyperfine field of that order, which would split it.", "The gradient at Ir depends on how its open d shell is filled, which spin–orbit coupling, left out here, can change. In our tests on four salts of Fe with nearly degenerate d orbitals, the splittings were mostly 1.6 to 3 times too large.", "The remaining notes are on the crystal's structure and ground state.", "r²SCAN+U can choose the wrong magnetic order, or give one to a crystal that really has none."], "caution": "Some of these results are doubtful; see the notes after them.", "values": {"sites": {"Ag": {"Vzz_1e21_V_per_m2": 3.01, "asymmetry": 0.81}, "Cu": {"Vzz_1e21_V_per_m2": -4.4, "asymmetry": 0.29, "isotope": "63Cu", "quadrupole_coupling_size_MHz": 23.4, "highest_NQR_line_MHz": 11.9}, "Ir": {"Vzz_1e21_V_per_m2": 9.8, "asymmetry": 0.64, "Vzz_axis": "at 66° to its shortest bond (to Cl)", "isotope": "191Ir", "quadrupole_coupling_size_MHz": 193, "highest_NQR_line_MHz": 103}, "Cl1": {"Vzz_1e21_V_per_m2": -18.3, "asymmetry": 0.99, "isotope": "35Cl", "quadrupole_coupling_size_MHz": 36.1, "highest_NQR_line_MHz": 20.8}, "Cl2": {"Vzz_1e21_V_per_m2": 18.8, "asymmetry": 0.52, "isotope": "35Cl", "quadrupole_coupling_size_MHz": 37.1, "highest_NQR_line_MHz": 19.4}, "Cl3": {"Vzz_1e21_V_per_m2": 18.9, "asymmetry": 0.58, "isotope": "35Cl", "quadrupole_coupling_size_MHz": 37.4, "highest_NQR_line_MHz": 19.7}, "Cl4": {"Vzz_1e21_V_per_m2": 14.1, "asymmetry": 0.42, "isotope": "35Cl", "quadrupole_coupling_size_MHz": 27.9, "highest_NQR_line_MHz": 14.4}}}, "structure": {"cell": {"a": 6.054, "b": 6.465, "c": 7.798, "alpha": 67.99, "beta": 85.78, "gamma": 74.18}, "sites": [["Ag", "1a", 0, 0, 0], ["Cu", "2i", 0.4563, 0.3273, 0.1963], ["Ir", "1b", 0, 0, 0.5], ["Cl", "2i", 0.0962, 0.1976, 0.6657], ["Cl", "2i", 0.0929, 0.2632, 0.2214], ["Cl", "2i", 0.3743, 0.7661, 0.53], ["Cl", "2i", 0.3959, 0.7364, 0.0615]], "relaxed_in": "r²SCAN+U (U = 3 eV on Cu)", "starting_structure": "a calculated one from the Alexandria database"}, "ground_state": {"method": "r²SCAN+U", "program": "dft", "energy_above_hull_meV_per_atom": 49, "magnetic_order": "antiferromagnetic", "kind_of_order_is_decided_in_this_method": false}, "notes_on_the_results": {"notes": ["By Löwdin's projections in the DFT code, Ir's d orbitals hold 7.50 electrons, and dxy + dx²−y² − (dxz + dyz)/2 − dz² is +0.07, with z along the axis of Vzz. These counts move charge from anions to cations, so they compare only between sites with like neighbours, and to about 0.03 electron. A positive imbalance makes Vzz more positive, but uneven p orbitals, which aren't counted, often outweigh it.", "The gradient at Ir is less sure than the known error says.", "At Ag, Cu, Cl1, Cl2, Cl3 and Cl4, a coarser mesh of k-points may change the gradient by up to a quarter, or by 0.04 × 10²¹ V/m² where it is small.", "Where the asymmetry is near 1, Vzz's sign and axis say little.", "The remaining notes are on the crystal's structure and ground state.", "The magnetic order is undecided, since the lowest states are too close to rank with confidence.", "The crystal comes out as a metal with its U, which suits insulators: a U favours moments, and an order of charges or orbitals that would open a gap can be missed.", "Spin–orbit coupling takes the ground state's largest spin moment from 0.23 to 0.14 μB."]}, "run_times": {"this_property": ["r²SCAN+U single point with electric field gradients (24 atoms, 416 k-points, spin-polarised): 2.0 min on 60 vCPUs (Intel Xeon).", "r²SCAN+U single point with electric field gradients on a coarser k-mesh as a check (24 atoms, 192 k-points, spin-polarised): 3.2 min on 16 vCPUs (Intel Xeon).", "r²SCAN+U single point (24 atoms, 189 k-points, spin-polarised): 7.7 min on 16 vCPUs (Intel Xeon).", "Together these used 4.9 vCPU-hours."]}}